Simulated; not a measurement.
{"formula": "Pr3WO6(BO3)", "space_group": "P6_3", "property": "Bader charges", "method": {"name": "r²SCAN, with Bader's analysis of the density", "program": "our DFT code", "known_error": "In our tests on ten compounds of lanthanides with 4f in the core, our DFT code's charge on the lanthanide was 0.03 to 0.08 e higher than VASP's, and no other element's differed by more."}, "notes": ["Sites are numbered by element in the order of the structure's list, and are given only where an element's atoms differ by 0.05 e or more.", "A Bader charge is not an oxidation state: in a salt it's usually smaller, and in an alloy it also counts how the atoms share the space.", "Our own script averages the atoms' charges, and gives any maximum of the density on a bond between two like atoms of a non-metal or metalloid to those atoms.", "The values leave out spin–orbit coupling.", "The remaining notes are on the crystal's structure and ground state.", "Pr is calculated as trivalent, with its 4f electrons held in the core, so their moment and levels are left out. Its PAW file is pslibrary's, regenerated with an added f projector that was set by agreement with VASP.", "Pr's filled 4f level can really lie above the anions' bands, and narrow the gap greatly.", "The gap in r²SCAN is usually too narrow, unless a real 4f level lies inside it.", "The ground state's values with spin–orbit coupling are our DFT code's without it, plus the changes that VASP finds in r²SCAN, since our DFT code can't add it with our PAW files that hold 4f electrons in the core."], "values": {"mean_charges_e": {"Pr": 2.3, "W": 3.1, "B": 2.39, "O": -1.38}, "charges_of_unlike_sites_e": {"O1": -1.57, "O2": -1.32, "O3": -1.24}, "mean_basin_volumes_Å3": {"Pr": 16.8, "W": 9.0, "B": 1.4, "O": 13.9}}, "structure": {"cell": {"a": 8.774, "c": 5.578}, "sites": [["Pr", "6c", 0.0842, 0.3592, 0], ["W", "2b", "1/3", "2/3", 0.459], ["B", "2a", 0, 0, 0.3431], ["O", "6c", 0.0449, 0.1741, 0.3508], ["O", "6c", 0.1402, 0.6213, 0.2352], ["O", "6c", 0.2013, 0.7285, 0.6604]], "relaxed_in": "r²SCAN", "starting_structure": "a calculated one from the Materials Project"}, "ground_state": {"method": "r²SCAN", "program": "our DFT code", "energy_above_hull_meV_per_atom": 0, "magnetic_order_without_4f_moments": "none"}, "run_times": {"this_property": ["Our DFT code, r²SCAN single point with Bader charges (28 atoms, 175 k-points): 20 s on 16 vCPUs (AMD EPYC)."]}}